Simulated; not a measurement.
{"formula": "MnCu8Zn2", "space_group": "P-1", "property": "orbital make-up of the electronic states", "method": {"name": "r²SCAN, with Löwdin's projections of the states", "program": "our DFT code", "known_error": "In our tests on 61 crystals, our DFT code and VASP agreed within 0.05 eV on a centre and 1 point on a share nine times in ten, but another choice of orbitals often changes a share by 10 to 60% of itself, and typically moves a centre by 0.1 eV, or by 0.3 for an early metal's d and 0.7 for a metal's p."}, "notes": ["Our DFT code projects the states on free atoms' orbitals, made orthogonal by Löwdin's method, and our own script averages over energy, so counts and shares are approximate.", "A shell's centre is the mean energy of the middle 80% of its filled states, over all its element's atoms, and its marks are the means around their 10% and 90% points. Its count includes its share of the bonds, so a formally empty shell has one too.", "In our tests against measurement (in arXiv:1505.05245 and arXiv:2007.11150), r²SCAN put the d states of Zn and Cd 1.6 to 3.2 eV too high.", "Energies are from the Fermi level, and states are counted down to −12 eV, or −17 for Zn 3d. A shell may have gaps between its marks, so its centre is a mean and needn't be a level. Weight in a distant band can pull a mark far out, and the centre too.", "Densities of states are of both spins, and are converged to about 5%, except beside narrow peaks and in dips. Those at the Fermi level are averaged over about 0.1 eV, so beside a steep edge they take in its tail.", "The remaining notes are on the crystal's structure and ground state.", "r²SCAN can give a metal moments that are too large, or that the real one lacks, and can choose the wrong order."], "caution": "Some of these results are doubtful; see the notes after them.", "values": {"filled_shells": {"Mn 3d": {"electrons_per_atom": 5.7, "centre_eV": -3.25, "lower_mark_eV": -5.0, "upper_mark_eV": -1.3}, "Cu 3d": {"electrons_per_atom": 9.8, "centre_eV": -3.24, "lower_mark_eV": -4.6, "upper_mark_eV": -2.1}, "Zn 3d": {"electrons_per_atom": 10.0, "centre_eV": -7.72, "lower_mark_eV": -7.9, "upper_mark_eV": -7.1}}, "states_at_the_fermi_level_per_eV_per_atom": 0.27, "mean_states_per_eV_per_atom_in_ranges_from_the_fermi_level": {"−1.5 to 0 eV": 0.34, "−0.3 to 0 eV": 0.28, "0 to 0.3 eV": 0.3, "0 to 1.5 eV": 0.33}, "shares_at_the_fermi_level_percent": {"Cu 3d": 20, "Mn 3d": 13, "Zn 3d": 1, "the rest": 66}, "states_at_the_fermi_level_per_eV_per_atom_of_its_element": {"Mn 3d": 0.4, "Cu 3d": 0.076, "Zn 3d": 0.008}}, "structure": {"cell": {"a": 4.475, "b": 4.454, "c": 6.798, "alpha": 90.53, "beta": 96.47, "gamma": 98.94}, "sites": [["Mn", "1a", 0, 0, 0], ["Cu", "2i", 0.0957, 0.1784, 0.3673], ["Cu", "2i", 0.2782, 0.5444, 0.0931], ["Cu", "2i", 0.3659, 0.7295, 0.4538], ["Cu", "2i", 0.4537, 0.9137, 0.8148], ["Zn", "2i", 0.1819, 0.3766, 0.7241]], "relaxed_in": "r²SCAN", "starting_structure": "a calculated one from the Alexandria database"}, "ground_state": {"method": "r²SCAN", "program": "our DFT code", "energy_above_hull_meV_per_atom": 19, "magnetic_order": "antiferromagnetic"}, "notes_on_the_results": {"notes": ["Within 1.5 eV of the Fermi level the density of states, per eV and atom and averaged over about 0.1 eV, is highest (0.40) at −1.20 eV. Within 1.5 eV of the Fermi level it is lowest (0.27) at the Fermi level.", "The rest of the states lies in shells that aren't named, such as most elements' outer s, or in no orbital, as between the atoms. At the Fermi level it is so large that the named shells are a poor description. Most metals' empty p shells aren't projected on, so their neighbours' counts and shares take in part of that weight."]}, "run_times": {"this_property": ["Our DFT code, r²SCAN single point with density of states (22 atoms, 192 k-points, 1,125-point k-mesh for the density of states, spin-polarised): 5.5 min on 16 vCPUs (Intel Xeon)."]}}